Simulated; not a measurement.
{"formula": "EuBrCl2", "space_group": "Pm", "property": "plasma frequency and Fermi velocity", "method": {"name": "r²SCAN+rVV10", "program": "The DFT code and BoltzTraP2 26.3.1", "known_error": "In our tests on 28 metals, its plasma frequencies missed the measured ones by 13% in the median and were mostly too high, most of all in the magnets Fe and FeSn, at 1.7 and 2.6 times the measured."}, "notes": ["BoltzTraP2 interpolated the bands from 736 irreducible k-points. The sums over the Fermi surface are at 300 K, without spin–orbit coupling. The plasma frequency is Drude's, unscreened. All electrons are taken to have one mean free path λ, which isn't calculated. Correlations that make electrons heavier are left out.", "These are the figures of the magnetic order that is given, and can change much with that order.", "The remaining notes are on the crystal's structure and ground state.", "r²SCAN can make the volume of a compound of divalent Eu 5% too small. It also binds trivalent Eu too weakly, by about 0.6 eV for each Eu atom beyond its usual error, in our test against measurement."], "caution": "Some of these results are doubtful; see the notes after them.", "structure": {"cell": {"a": 7.521, "b": 4.238, "c": 7.523, "beta": 118.83}, "sites": [["Eu", "1a", 0, 0, 0], ["Eu", "1b", 0.33, 0.5, 0.6777], ["Br", "1a", 0.0219, 0, 0.4119], ["Br", "1a", 0.573, 0, 0.6101], ["Cl", "1a", 0.3618, 0, 0.9462], ["Cl", "1b", 0.2578, 0.5, 0.2442], ["Cl", "1b", 0.7402, 0.5, 0.0111], ["Cl", "1b", 0.9755, 0.5, 0.7337]], "relaxed_in": "r²SCAN+rVV10", "starting_structure": "a guess, made by putting other elements into another crystal's structure, and relaxing or resizing it with learned potentials"}, "values": {"plasma_frequency_eV": 0.27, "rms_fermi_velocity_1e5_m_per_s": 0.49, "resistivity_times_mean_free_path_1e-16_ohm_m2": 369, "lowest_plasma_frequency_eV": 0.17, "highest_plasma_frequency_eV": 0.34, "resistivity_times_mean_free_path_along_best_axis_1e-16_ohm_m2": 244, "resistivity_times_mean_free_path_along_worst_axis_1e-16_ohm_m2": 799, "spin_polarisation_of_current_percent": 99}, "ground_state": {"method": "r²SCAN+rVV10", "program": "dft", "energy_above_hull_meV_per_atom": 80, "magnetic_order": "ferromagnetic"}, "notes_on_the_results": {"notes": ["The plasma frequency is 0.34 eV at 3° from [101], 0.27 along b and 0.17 at 3° from [10−1], with a root mean square of 0.27.", "The resistivity times λ is 244 × 10⁻¹⁶ Ω m² at 3° from [101], 361 along b and 799 at 3° from [10−1], with a harmonic mean of 369.", "The mean plasma frequency is 0.27 eV for the majority spin and 0.02 eV for the minority spin, which add in squares. In these sums the two spins have 0.31 and 0.00 states per eV and atom. With one relaxation time, the current's spin polarisation is 99%, in favour of the majority spin.", "A plasma frequency under 0.2 eV may be mostly the k-mesh's noise.", "r²SCAN+rVV10 puts europium's filled 4f states too high, so the real crystal may be a semiconductor, with no Fermi surface.", "The remaining notes are on the crystal's structure and ground state.", "Its Eu has a moment of about 6 μB, which marks it as trivalent, or nearly so. The real trivalent ion has no moment in its ground state, since its orbital moment, which is left out here, cancels its spin. r²SCAN+rVV10 also puts its one empty majority-spin 4f level at or just above the Fermi level, which closes any real gap or makes it far too narrow.", "r²SCAN puts europium's filled 4f states too high, which often closes a gap, and then makes its magnetic order unreliable. In that functional the crystal's electrons nearly fill whole bands, so the real one may well be a semiconductor.", "r²SCAN+rVV10 can choose the wrong magnetic order in a metal."]}, "run_times": {"this_property": ["r²SCAN+rVV10 single point with band energies, 6 runs (8 atoms, 432 k-points, spin-polarised): from 52 s (bands at 368 k-points) to 83 s (bands at 104 k-points) on 16 vCPUs (Intel Xeon), summing to 6.5 min.", "BoltzTraP2, band interpolation and Boltzmann transport, 3 runs (8 atoms, 11 bands): from 4 s (280 irreducible k-points) to 6 s (104 irreducible k-points) on 4 vCPUs (AMD EPYC), summing to 15 s.", "Together these used 1.8 vCPU-hours."]}}